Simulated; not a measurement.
{"formula": "CrSi2", "space_group": "Fddd", "property": "electronic permittivity and Born charges", "method": {"name": "HSE06 perturbation theory, with the ions held, on the structure from r²SCAN", "program": "dft", "known_error": "In our tests of HSE06 on 19 crystals without moments, the electronic permittivity was typically 2% from the measured one, and at worst 35% too low."}, "notes": ["The indices and the reflectance, at normal incidence, hold well below the gap and above the vibrations, and the polarisability is by Clausius and Mossotti's relation. A single permittivity is a mean over directions, and the single index and the reflectance follow from the mean electronic permittivity. The principal indices are listed lowest first, and the birefringence is their spread.", "Tensors have x along a and y in the plane of a and b, and a Born tensor is that of the atom at its site's listed position, with a row for each direction of the field.", "The structure's stability wasn't tested in HSE06.", "The remaining notes are on the crystal's structure and ground state.", "r²SCAN puts the magnetic metals Cr, Fe and Co too low in energy beside many of their compounds, so one that has been made can seem unstable, most of all where that element is among its competing phases.", "In an intermetallic compound, boride, carbide or silicide of a transition metal, the gap in r²SCAN can be too wide as well as too narrow."], "caution": "Some of these results are doubtful; see the notes after them.", "values": {"electronic_permittivity": 28.4, "refractive_index": 5.33, "principal_refractive_indices": [4.619, 4.786, 6.395], "birefringence": 1.776, "reflectance_below_the_gap": 0.468, "electronic_polarisability_Å3_per_formula_unit": 7.46, "electronic_permittivity_tensor": [[40.9, 0, 0], [0, 22.9, 0], [0, 0, 21.3]], "born_charges_e": [{"site": "Cr", "mean": -8.3, "tensor": [[-8.78, 0, 0], [0, -8.34, 0], [0, 0, -7.78]]}, {"site": "Si", "mean": 4.15, "tensor": [[4.39, 0, -1.4], [0, 4.17, 0], [-0.81, 0, 3.89]]}]}, "measured": ["Measured on CrSi2 (P6222): electronic permittivity 30.", "Measured on CrSi2 (P6422): electronic permittivity 30 (optical reflectivity).", "Measured on CrSi2 (P6222): refractive index 5.3 (film, optical constants measured by Bost and Mahan).", "Measured on CrSi2 (P6222): refractive index 5.697 (at 13776 nm, polycrystalline film).", "Measured on CrSi2 (P6222): refractive index 0.946 (at 163.1 nm, polycrystalline film, synchrotron ellipsometry)."], "structure": {"origin_choice": 2, "cell": {"a": 4.349, "b": 7.585, "c": 8.412}, "sites": [["Cr", "8a", 0.125, 0.125, 0.125], ["Si", "16f", 0.125, 0.4575, 0.125]], "relaxed_in": "r²SCAN", "starting_structure": "a calculated one from the Alexandria database"}, "ground_state": {"method": "r²SCAN", "program": "dft", "energy_above_hull_meV_per_atom": 63, "magnetic_order": "none"}, "notes_on_the_results": {"notes": ["Where the gap without exact exchange is narrow or closed, as it is here, HSE06's electronic permittivity can be far off.", "The remaining notes are on the crystal's structure and ground state.", "The crystal lies 63 meV per atom above another structure of this formula, one from the Materials Project in space group I4/mmm.", "Another structure of this formula, a measured one (COD 1532201) in space group P6_422, lies 42 meV per atom below the crystal."]}, "run_times": {"this_property": ["HSE06 single point (6 atoms, 5×5×5 k-mesh): 8 s on 16 vCPUs (AMD EPYC).", "HSE06 DFPT permittivity and Born charges with their ground state (6 atoms, 5×5×5 k-mesh, further k-points of its own for the field's response): 52 s on 16 vCPUs (AMD EPYC).", "Together these used 16 vCPU-minutes."]}}